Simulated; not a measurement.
{"formula": "HfCoAl3", "space_group": "Pnma", "property": "plasma frequency and Fermi velocity", "method": {"name": "r²SCAN", "program": "The DFT code and BoltzTraP2 26.3.1", "known_error": "In our tests on 28 metals, its plasma frequencies missed the measured ones by 13% in the median and were mostly too high, most of all in the magnets Fe and FeSn, at 1.7 and 2.6 times the measured."}, "notes": ["BoltzTraP2 interpolated the bands from 2079 irreducible k-points. The sums over the Fermi surface are at 300 K, without spin–orbit coupling. The plasma frequency is Drude's, unscreened. All electrons are taken to have one mean free path λ, which isn't calculated. Correlations that make electrons heavier are left out.", "The remaining notes are on the crystal's structure and ground state.", "r²SCAN puts the magnetic metals Cr, Fe and Co too low in energy beside many of their compounds, so one that has been made can seem unstable, most of all where that element is among its competing phases."], "structure": {"cell": {"a": 7.918, "b": 3.87, "c": 10.164}, "sites": [["Hf", "4c", 0.191, 0.25, 0.0122], ["Co", "4c", 0.112, 0.25, 0.3542], ["Al", "4c", 0.0529, 0.25, 0.5818], ["Al", "4c", 0.3514, 0.25, 0.7189], ["Al", "4c", 0.3939, 0.25, 0.296]], "relaxed_in": "r²SCAN", "starting_structure": "a calculated one from the Alexandria database"}, "values": {"plasma_frequency_eV": 3.16, "rms_fermi_velocity_1e5_m_per_s": 3.28, "resistivity_times_mean_free_path_1e-16_ohm_m2": 16.9, "lowest_plasma_frequency_eV": 2.17, "highest_plasma_frequency_eV": 4.46, "resistivity_times_mean_free_path_along_best_axis_1e-16_ohm_m2": 8.72, "resistivity_times_mean_free_path_along_worst_axis_1e-16_ohm_m2": 33.0}, "ground_state": {"method": "r²SCAN", "program": "dft", "energy_above_hull_meV_per_atom": 105, "magnetic_order": "none"}, "notes_on_the_results": {"notes": ["The plasma frequency is 4.46 eV along b, 2.35 along c and 2.17 along a, with a root mean square of 3.16. On their own k-mesh, these sums have 0.55 states per eV and atom at the Fermi level.", "The resistivity times λ is 8.72 × 10⁻¹⁶ Ω m² along b, 31.0 along c and 33.0 along a, with a harmonic mean of 16.9."]}, "run_times": {"this_property": ["r²SCAN single point with band energies, 11 runs (20 atoms, 144 k-points): from 17 s (bands at 54 k-points) to 83 s (bands at 810 k-points) on 16 vCPUs, summing to 7.1 min.", "BoltzTraP2, band interpolation and Boltzmann transport, 5 runs (20 atoms, 12 bands): from 3 s (126 irreducible k-points) to 34 s (2,079 irreducible k-points) on 4 vCPUs (AMD EPYC), summing to 51 s.", "Together these used 1.9 vCPU-hours."]}}